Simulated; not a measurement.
{"material": "Two layers of HfS₂, antiparallel, at +4% biaxial strain", "series": ["Two layers of HfS₂, antiparallel: the biaxial strain changes"], "method": "Plane-wave PAW DFT in VASP, with static nuclei and a dipole correction, for a free-standing stack. It's relaxed in r²SCAN+rVV10 at 380 eV and 12×12 k-points, and again in each of rev-vdW-DF2, optB86b-vdW and LDA, on that method's own lattice. The lattice is the lone layer's, with the stated strain (positive is tensile). HSE06-D3(BJ) gives single points on the r²SCAN+rVV10 structures, at 350 eV and 9×9 k-points. Levels are generalised Kohn–Sham ones, on the mesh and the lines of symmetry, or for HSE06 on its mesh and at the main method's edges and valleys. Spin–orbit coupling is left out unless it's named, and starts with spin were tried in r²SCAN+rVV10. Each layer's type of structure is assumed, and it may never have been made in that form. The whole upper layer is shifted along the cell's long diagonal, and at each shift only its mean place in the plane is held. Each stacking keeps its symmetry, which in the hollows is threefold. Barriers and stresses are read from a Fourier series through those energies and slopes. Real bilayers switch by moving their walls, so the barrier gives no coercive field. The FFT grids are set by hand, so that compared runs share them, and VASP warns wherever one is under its accurate size.", "definitions": "In the eclipsed stacking the facing anions lie over each other, and the hollow ones are a third and two thirds of the cell's long diagonal from it. A stacking's letters are its planes' sites from the bottom, with capitals for the anions and a space between layers. Two layers are parallel if the sites run the same way from the first plane of each to its second. The binding energy is against the layers alone on the same lattice, per area of one interface, and a spacing is between the facing planes of atoms. The potential's step is the electrostatic potential in the vacuum above less that below, and so is positive where the dipole points up. An electron's vacuum level is that much higher below than above. The polarisation is the dipole per area, which is ε₀ times the step. The moved electrons are those that cross the middle of a gap as the layers are put together.", "known_errors": ["Against measurements, r²SCAN+rVV10's mean absolute error, as a share of their mean, is 16% for the steps of BN's and four dichalcogenides' parallel stacks of 2 to 6 layers (chiefly Wang et al., arXiv:2108.07659, and Cao et al., arXiv:2407.20303; 14 values, mostly too low; 18% in changes between like cases, with 13 of 16 the right way; mark met); 2.8% for a BN bilayer's steps up to 1.7 GPa (arXiv:2609.30491; 5 values, mostly too high; 13% in changes between like cases, with 10 of 10 the right way; mark met); 6% for the splittings at K between the layers of WSe₂ (2 values; 36% in changes between like cases, with 1 of 1 the right way; mark met); 7% for bilayers' shear modes (10 values, mostly too low; 29% in changes between like cases, with 4 of 4 the right way; mark met); 6% for their breathing modes (7 values, mostly too low; 48% in changes between like cases, with 5 of 5 the right way; mark met); 51% for a shear wall's width in WS₂ (Weston et al., arXiv:1911.12664, who don't define it; 1 value, too high; mark missed); 0.3% for hexagonal layers' lattice constants, against their bulk crystals' (11 values, mostly too high; 2.2% in changes between like cases, with 53 of 53 the right way; mark met); 1.6% for the distances between layers' middles, against their bulk crystals' (13 values, mostly too high; 3.4% in changes between like cases, with 67 of 67 the right way; mark met). The marks are our own, and were set beforehand.", "Barriers and binding energies weren't checked against measurements. In an early sample of these bilayers, the bridge's energy differs from the RPA's by 6% (40 cases, and 30% at worst) in r²SCAN+rVV10, and by 77% (40 cases, mostly above, and 124% at worst) in HSE06-D3(BJ). Neither the RPA nor HSE06-D3(BJ) has its own spacings, on which that energy depends steeply.", "The LDA has no long-range dispersion. Its binding energies in an early sample of bilayers differ from r²SCAN+rVV10's by 34% (144 cases, mostly below, and 50% at worst).", "In an early sample, Quantum ESPRESSO differs from VASP by 7% (47 cases, mostly below, and at worst −9.9 against +1.9 mV) in the step, and 11% (56 cases, mostly below, and 18% at worst) in the bridge's energy. Each such percentage is the sum of the differences' sizes over the sum of the values'. A later case can differ by more than the sample's worst.", "A Janus layer's own step differs between the codes through Quantum ESPRESSO's potentials, which were made for PBE. In one MoSSe layer its step is 11% under VASP's with PseudoDojo's and 5% over with SG15's, while harder potentials move VASP's by under 2%.", "Band edges and gaps weren't checked against measurements. These methods' gaps, HSE06's included, are usually under a free layer's quasiparticle gap."], "layers_from_the_bottom": [{"layer": "HfS₂", "structure": "octahedral (T)", "r²SCAN+rVV10": {"own_lattice_constant_A": 3.627, "strain_percent": 4.0, "size_of_its_own_step_V": 0.0}}], "symmetry": "The two hollow stackings are each other's mirror images, with the same energy and opposite dipoles. So only the first is listed, and the bridge and the eclipsed stacking have no vertical dipole.", "lattice_constant_A": {"r²SCAN+rVV10": 3.772, "rev-vdW-DF2": 3.762, "optB86b-vdW": 3.757, "LDA": 3.707}, "binding_energy_in_the_lower_hollow_meV_per_A2": {"r²SCAN+rVV10": 14.99, "LDA": 9.54}, "stackings": {"first hollow": {"sites": "AbC AcB", "spacing_A": {"r²SCAN+rVV10": 3.096, "rev-vdW-DF2": 3.026, "optB86b-vdW": 3.032, "LDA": 2.906}, "potential's_step_mV": {"r²SCAN+rVV10": -4.6, "rev-vdW-DF2": 2.7, "optB86b-vdW": 2.5, "LDA": 8.3, "HSE06-D3(BJ)": -10.0}, "upward_force_left_on_the_upper_layer_eV_per_A_per_cell": {"HSE06-D3(BJ)": -0.095}, "electrons_moved_up_1e12_per_cm2": {"r²SCAN+rVV10": [0.01]}, "rise_of_the_mean_potential_at_the_atoms_between_the_layers_mV": {"r²SCAN+rVV10": -8.2, "rev-vdW-DF2": -1.7, "rev-vdW-DF2 with spin–orbit coupling": -1.3, "optB86b-vdW": -1.4, "LDA": 1.6, "HSE06": -12.7}, "shear_mode_of_rigid_layers_per_cm": {"r²SCAN+rVV10": 13.6, "rev-vdW-DF2": 13.7, "optB86b-vdW": 13.7, "LDA": 13.2}, "breathing_mode_of_rigid_layers_per_cm": {"r²SCAN+rVV10": 30.1, "rev-vdW-DF2": 31.0, "optB86b-vdW": 30.8, "LDA": 31.8}, "gap_eV": {"r²SCAN+rVV10": 1.847, "rev-vdW-DF2": 1.456, "rev-vdW-DF2 with spin–orbit coupling": 1.439, "optB86b-vdW": 1.47, "LDA": 1.287, "HSE06": 2.366}, "valence_and_conduction_edges_against_the_vacuum_above_eV": {"r²SCAN+rVV10": [-6.807, -4.959], "rev-vdW-DF2": [-6.658, -5.202], "rev-vdW-DF2 with spin–orbit coupling": [-6.648, -5.209], "optB86b-vdW": [-6.632, -5.161], "LDA": [-6.58, -5.292], "HSE06": [-7.141, -4.775]}, "their_places": {"r²SCAN+rVV10": ["0.29 of the way from Γ to K, with 49% and 51% on the layers from the bottom", "M, with 55% and 45% on the layers from the bottom"], "rev-vdW-DF2 with spin–orbit coupling": ["0.25 of the way from Γ to K, with 50% and 50% on the layers from the bottom", "M, with 52% and 48% on the layers from the bottom"], "HSE06": ["0.29 of the way from Γ to K, with 49% and 51% on the layers from the bottom", "M, with 59% and 41% on the layers from the bottom"]}}, "bridge": {"sites": "midway between the hollows", "energy_over_the_first_hollow_meV_per_cell": {"r²SCAN+rVV10": 13.17, "LDA": 11.52, "HSE06-D3(BJ)": 19.68}, "spacing_A": {"r²SCAN+rVV10": 3.185, "LDA": 3.001}, "upward_force_left_on_the_upper_layer_eV_per_A_per_cell": {"HSE06-D3(BJ)": -0.091}}, "eclipsed": {"sites": "AbC CbA", "energy_over_the_first_hollow_meV_per_cell": {"r²SCAN+rVV10": 65.18, "optB86b-vdW": 63.93, "LDA": 47.23, "HSE06-D3(BJ)": 101.33}, "spacing_A": {"r²SCAN+rVV10": 3.641, "rev-vdW-DF2": 3.532, "optB86b-vdW": 3.536, "LDA": 3.405}, "upward_force_left_on_the_upper_layer_eV_per_A_per_cell": {"HSE06-D3(BJ)": -0.084}}}, "sliding_between_the_hollows": {"change_in_the_step_from_the_first_to_the_second_mV": {"r²SCAN+rVV10": 9.2, "rev-vdW-DF2": -5.4, "optB86b-vdW": -5.1, "LDA": -16.6, "HSE06-D3(BJ)": 19.9}, "half_the_change_in_polarisation_pC_per_m": {"r²SCAN+rVV10": 0.041, "rev-vdW-DF2": 0.024, "optB86b-vdW": 0.023, "LDA": 0.074, "HSE06-D3(BJ)": 0.088}, "methods_agree_on_that_change's_sign": "no", "barrier_from_the_lower_hollow_meV_per_cell": {"r²SCAN+rVV10": 13.17, "LDA": 11.52}, "barrier_from_the_lower_hollow_meV_per_A2": {"r²SCAN+rVV10": 1.069, "LDA": 0.968}, "largest_shear_stress_out_of_the_lower_hollow_MPa": {"r²SCAN+rVV10": 246.0, "optB86b-vdW": 247.0, "LDA": 229.0}}, "lone_wall_between_opposite_domains": {"model": "These are worked out from each method's sliding curve and the layer's stiffness, by the continuum Frenkel–Kontorova model of two flat sheets that share the strain, and not from a cell with a wall in it. A shear wall runs along the slip, and a tensile one across it. The width is the slip over its steepest gradient.", "layer's_C11_and_C12_N_per_m": {"r²SCAN+rVV10": [71.2, 7.5], "rev-vdW-DF2": [65.8, 6.3], "optB86b-vdW": [66.3, 6.5], "LDA": [67.9, 6.1]}, "shear_wall's_energy_eV_per_nm": {"r²SCAN+rVV10": 0.667, "rev-vdW-DF2": 0.642, "optB86b-vdW": 0.645, "LDA": 0.62}, "shear_wall's_width_nm": {"r²SCAN+rVV10": 4.7, "rev-vdW-DF2": 4.56, "optB86b-vdW": 4.54, "LDA": 4.78}, "tensile_wall's_energy_eV_per_nm": {"r²SCAN+rVV10": 0.998, "rev-vdW-DF2": 0.954, "optB86b-vdW": 0.961, "LDA": 0.92}, "tensile_wall's_width_nm": {"r²SCAN+rVV10": 7.02, "rev-vdW-DF2": 6.78, "optB86b-vdW": 6.76, "LDA": 7.08}}, "r²SCAN+rVV10_along_the_long_diagonal": {"shift_from_the_eclipsed_stacking_A": [0.0, 1.089, 2.178, 2.722, 3.267], "energy_meV_per_cell": [65.18, 40.02, 0.0, 7.41, 13.17], "spacing_A": [3.641, 3.406, 3.096, 3.149, 3.185], "potential's_step_mV": [0.0, 1.6, -4.6, -1.1, 0.0]}, "r²SCAN+rVV10_structure_in_the_first_hollow": {"cell_A": [[3.2668, -1.8861, 0.0], [3.2668, 1.8861, 0.0], [0.0, 0.0, 23.0]], "fractional_positions": {"S": "0.0000 0.0000 0.3135; 0.6667 0.6667 0.4327; 0.0000 0.0000 0.5673; 0.3333 0.3333 0.6865", "Hf": "0.3333 0.3333 0.3731; 0.6667 0.6667 0.6269"}}, "run_times": ["r²SCAN+rVV10 relaxation in VASP, 8 runs (3 to 6 atoms): 51 to 401 s each on 8 vCPUs (AMD EPYC, Intel Xeon).", "r²SCAN+rVV10 relaxation in VASP, 4 runs (6 atoms): 364 to 435 s each on 16 vCPUs (AMD EPYC, Intel Xeon).", "r²SCAN+rVV10 single point and bands in VASP (6 atoms): 184 s on 16 vCPUs (AMD EPYC).", "r²SCAN+rVV10 single points in VASP (6 atoms): 388 s on 8 vCPUs (AMD EPYC).", "rev-vdW-DF2 relaxation in VASP, 10 runs (3 to 6 atoms): 33 to 544 s each on 8 vCPUs (AMD EPYC, Intel Xeon).", "rev-vdW-DF2 single point and bands in VASP (6 atoms): 129 s on 8 vCPUs (Intel Xeon).", "rev-vdW-DF2 single point and bands with spin–orbit coupling in VASP (6 atoms): 372 s on 16 vCPUs (AMD EPYC).", "rev-vdW-DF2 single points in VASP (6 atoms): 227 s on 8 vCPUs (AMD EPYC).", "optB86b-vdW relaxation in VASP, 10 runs (3 to 6 atoms): 50 to 394 s each on 8 vCPUs (AMD EPYC, Intel Xeon).", "optB86b-vdW single point and bands in VASP (6 atoms): 70 s on 8 vCPUs (AMD EPYC).", "optB86b-vdW single points in VASP (6 atoms): 325 s on 8 vCPUs (Intel Xeon).", "LDA relaxation in VASP, 10 runs (3 to 6 atoms): 21 to 391 s each on 8 vCPUs (AMD EPYC, Intel Xeon).", "LDA single point and bands in VASP (6 atoms): 162 s on 8 vCPUs (AMD EPYC).", "LDA single points in VASP (6 atoms): 139 s on 8 vCPUs (AMD EPYC).", "HSE06-D3(BJ) single point in VASP, 3 runs (6 atoms): 482 to 1,917 s each on 32 vCPUs (AMD EPYC, Intel Xeon).", "r²SCAN+rVV10 single points with spin in VASP (6 atoms): 554 s on 8 vCPUs (Intel Xeon).", "r²SCAN+rVV10 single points of the layers, together and alone, in VASP (6 atoms): 277 s on 8 vCPUs (Intel Xeon)."]}